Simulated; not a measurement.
{"formula": "Ni15Ti4O24", "space_group": "P-3m1", "property": "band gap", "method": {"name": "HSE06, without phonons or spin–orbit coupling", "program": "dft", "known_error": "In our tests on 44 magnetic insulators of 3d metals, HSE06 missed the measured gap, mostly an edge of absorption, by 0.7 eV on average, and was usually too wide."}, "notes": ["The least direct gap is taken within one spin.", "Excitations within a partly filled d shell can absorb light far below this gap.", "The remaining notes are on the crystal's structure and ground state.", "r²SCAN+U can choose the wrong magnetic order, or give one to a crystal that really has none."], "structure": {"cell": {"a": 5.904, "c": 14.375}, "sites": [["Ni", "1a", 0, 0, 0], ["Ni", "2d", "1/3", "2/3", 0.3324], ["Ni", "3e", 0.5, 0, 0], ["Ni", "3f", 0.5, 0, 0.5], ["Ni", "6i", 0.1648, 0.8352, 0.1665], ["Ti", "2c", 0, 0, 0.3759], ["Ti", "2d", "1/3", "2/3", 0.7117], ["O", "2c", 0, 0, 0.2483], ["O", "2d", "1/3", "2/3", 0.0831], ["O", "2d", "1/3", "2/3", 0.5832], ["O", "6i", 0.1503, 0.8497, 0.9252], ["O", "6i", 0.1703, 0.8297, 0.4174], ["O", "6i", 0.4965, 0.5035, 0.247]], "relaxed_in": "r²SCAN+U (U = 2.4 eV on Ni and 1.4 eV on Ti)", "starting_structure": "a calculated one from the Materials Project"}, "values": {"band_gap_eV": 2.79, "gap_type": "between opposite spins", "valence_top_at": "Γ", "conduction_bottom_at": "L", "least_direct_gap_eV": 2.86, "least_direct_gap_at": "L", "sizes_of_the_largest_moments_within_atomic_spheres_μB": {"Ni": 1.71, "O": 0.1}}, "ground_state": {"method": "r²SCAN+U", "program": "dft", "energy_above_hull_meV_per_atom": 0, "band_gap_eV": 1.69, "magnetic_order": "ferrimagnetic"}, "notes_on_the_results": {"notes": ["The valence top is in the majority spin, and the conduction bottom in the other."]}, "run_times": {"this_property": ["HSE06 single point with band energies (43 atoms, 36 k-points, bands at 4 k-points, spin-polarised): 2.5 min on 32 vCPUs (AMD EPYC)."]}}